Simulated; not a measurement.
{"step": "CH3C(C)C(CH)CH3* + O* → CH3C(C)C(C)CH3* + OH*", "face": "Ru(0001)", "about": "Part of a network of reactions for the thermal atomic layer deposition of Ru on itself. The slab was cut from the crystal at rev-vdW-DF2's lattice (a = 2.711, c = 4.276 Å), and is 6.4 Å thick, with its lowest 50% of atoms held. In rev-vdW-DF2's tests of this slab with Cl, CO and an adatom, a finer k-mesh than the energies' moved an energy of adsorption by up to 0.01 eV (0.5%), a wider cell (where the site was the same) by 0.01 eV (0.6%), and more held layers by 0.07 eV (3.3%), where the percentages are of those energies' mean size.", "method": "Plane-wave PAW DFT in our DFT code. rev-vdW-DF2 made the structures and vibrations, from starts that learned potentials proposed, and r²SCAN+rVV10, optB88-vdW and RPBE are single points on those structures. optB88-vdW is close kin to rev-vdW-DF2, so their agreement shows little, and RPBE has no dispersion, so it binds large fragments too weakly. A star marks what is adsorbed. Each fragment is alone in its cell on a clean face, where a film that grows is crowded and rough. Energies are electronic, with no zero-point energy unless they say so. The slab is Ru64, with its lowest 32 atoms held, in a cell of 1.02 nm² by 25 Å, with a dipole correction. Its k-mesh is 2×2 shifted for structures and 3×3 shifted for energies, which are extrapolated from a Gaussian smearing of 0.2 eV. Each energy had a search for lower electronic states. rev-vdW-DF2's also tested for a magnet, and the other methods have spin only where it found one. Wavenumbers are with the slab held still, so by the reduced mass the stretch of a bond to one of its atoms is too low, by up to about half where that atom is much the lighter. Reactants and products are each at their lowest found, and apart, from runs that aren't among those timed here. Atoms count as bonded within 1.22 times the sum of their covalent radii plus 0.1 Å, and hollows of different stacking aren't told apart.", "search": "The learned potential PET-MAD began 18 scans and 40 guesses with the bonds half made, and refined the lowest, which it also tried at 24 other places. Another learned potential climbed from 32 copies of the lowest tops. DFT tried 1 of the lowest paths, and a lower one may exist. Moves between sites and conformers are taken to be faster than the step. One calculator jumped between all these structures, which is the likely cause of any warning on its trajectory's energy.", "known_errors": ["Against 15 barriers of small molecules on Ru, Rh, Ir and NiAl, derived from measurements (three are those of functionals that match molecular beams, one of them RPBE), the mean absolute error was 0.41 eV (46% of the mean size) in rev-vdW-DF2, 0.50 (55%) in r²SCAN+rVV10, 0.35 (39%) in optB88-vdW and 0.16 (18%) in RPBE. On average rev-vdW-DF2 put the 7 from the gas 0.56 eV (77%) too low, the 5 splittings on the surface 0.29 eV (31%) too low and the 3 recombinations 0.28 eV (22%) too high. In rev-vdW-DF2, 29 differences between them of over 0.2 eV (0.87 on average) were 58% off, and 86% had the right sign. So rev-vdW-DF2 missed our pass mark (0.2 eV and 25%, with differences under 50% off and 85% right in sign). RPBE met it. Trends between faces are barely tested. No measured case had a halogen, a precursor or a large ligand, or was on Mo or a silicide.", "A random 162 steps were searched again on PET-MAD alone, about three times as hard and from another seed. In rev-vdW-DF2 its top was over 0.1 eV lower (about 14% of a typical barrier) in 24, and that much higher in 11. Only 10 of the lower ones were converged saddles that lead to the products, and those were at most 0.5 eV lower.", "As a test of the program alone, VASP made r²SCAN+rVV10 single points on the same structures for 1099 steps of smaller fragments without spin. Its barriers differed from our DFT code's by a mean 0.004 eV (0.6% of their mean size), and by at most 0.03."], "outcome": "The top is a saddle that was converged on DFT's forces, with a negative curvature along its mode. DFT relaxations from its two sides gave the structures before and after it. Those could stop at 0.05 eV/Å, so either may be a shelf and no true minimum.", "top_above_the_reactants_eV": {"rev-vdW-DF2": 1.51, "r²SCAN+rVV10": 1.63, "optB88-vdW": 1.55, "RPBE": 1.49, "range": "0.14 eV, 9% of their mean size (0.12 eV without RPBE)"}, "reaction_energy_eV": {"rev-vdW-DF2": 0.46, "r²SCAN+rVV10": 0.51, "optB88-vdW": 0.46, "RPBE": 0.4, "range": "0.11 eV, 24% of their mean size (0.05 eV without RPBE)", "signs": "agree"}, "rates": {"about": "By transition-state theory, at kT/h over the highest in free energy of the top and the two sides, with no tunnelling, diffusion or count of equivalent paths. Where two fragments meet, a constant is per site, and is to be multiplied by both coverages. The adsorbate's atoms vibrate harmonically on a rigid slab, with imaginary modes and those under 50 cm⁻¹ raised to that, which understates the entropy of what is loosely bound.", "°C": [200, 300, 400], "forward": {"rev-vdW-DF2_zero_point_change_to_the_top_eV": -0.13, "rev-vdW-DF2_prefactor_over_the_top_at_300_°C_per_s": "1.2e+13", "log10_rate_constant_per_s": {"rev-vdW-DF2": [-1.6, 1.0, 2.9], "r²SCAN+rVV10": [-3.0, -0.1, 1.9], "optB88-vdW": [-2.1, 0.6, 2.5], "RPBE": [-1.4, 1.2, 3.0], "range": [1.6, 1.3, 1.1], "range_without_RPBE": [1.4, 1.1, 1.0]}}, "backward": {"rev-vdW-DF2_zero_point_change_to_the_top_eV": -0.14, "rev-vdW-DF2_prefactor_over_the_top_at_300_°C_per_s": "4.0e+12", "log10_rate_constant_per_s": {"rev-vdW-DF2": [2.9, 4.6, 5.8], "r²SCAN+rVV10": [2.1, 4.0, 5.3], "optB88-vdW": [2.4, 4.2, 5.4], "RPBE": [2.4, 4.2, 5.5], "range": [0.8, 0.6, 0.5], "range_without_RPBE": [0.8, 0.6, 0.5]}}}, "in_rev-vdW-DF2": {"apart": {"CH3C(C)C(CH)CH3*": "C to 3 Ru (×2); C to 1 Ru (×2)", "O*": "O to 3 Ru", "CH3C(C)C(C)CH3*": "C to 3 Ru (×2); C to 1 Ru (×2)", "OH*": "O to 3 Ru"}, "along_the_path": {"before": {"eV_against_the_top_on_the_structures_mesh": -1.23, "parting_C8–H9_Å": 1.12, "forming_H9–O14_Å": 2.46, "bonded": "C to 3 Ru (×2); C to 1 Ru (×2); O to 3 Ru"}, "top": {"eV_against_the_top_on_the_structures_mesh": 0.0, "parting_C8–H9_Å": 1.49, "forming_H9–O14_Å": 1.29, "bonded": "C to 3 Ru (×2); C to 1 Ru (×2); H to 1 Ru; O to 3 Ru"}, "after": {"eV_against_the_top_on_the_structures_mesh": -0.97, "parting_C8–H9_Å": 4.19, "forming_H9–O14_Å": 0.97, "bonded": "C to 3 Ru (×2); C to 1 Ru (×2); O to 3 Ru"}}, "at_the_top": {"bonds_to_the_slab_Å": {"C1–Ru(s)": [2.01, 2.01, 2.08], "C2–Ru(s)": [2.34], "C7–Ru(s)": [2.38], "C8–Ru(s)": [2.02, 2.1, 2.14], "H9–Ru(s)": [1.93], "O14–Ru(s)": [2.06, 2.15, 2.16]}, "own_bonds_Å": {"C1–C2": 1.43, "C2–C3": 1.5, "C2–C7": 1.48, "C7–C8": 1.44, "C7–C10": 1.5}, "bader_charge_e": -1.52, "bader_charges_e": {"C1": -0.49, "C2": -0.05, "C3": 0.03, "C7": -0.05, "C8": -0.56, "C10": 0.03, "O14": -0.93}, "work_function_eV": {"clean": 5.3, "with_it": 4.59}, "d_band_centre_of_the_bonded_atoms_when_clean_eV": -1.46, "largest_move_of_a_slab_atom_Å": 0.12, "wavenumbers_cm-1": "1618i 109 117 142 198 224 250 270 284 297 316 339 389 431 481 524 581 586 607 763 788 955 960 986 1003 1073 1208 1261 1315 1347 1356 1388 1413 1424 1426 1434 2915 2917 2981 2986 3024 3027", "structure_Å": "C1 0.00 0.00 1.31; C2 0.54 0.97 2.22; C3 -0.26 1.64 3.31; H4 0.01 2.70 3.41; H5 -0.07 1.14 4.28; H6 -1.33 1.57 3.09; C7 2.02 0.96 2.26; C8 2.58 -0.05 1.41; H9 3.39 -1.24 1.80; C10 2.77 1.64 3.36; H11 2.54 1.17 4.33; H12 3.85 1.58 3.19; H13 2.50 2.71 3.44; O14 3.93 -2.37 1.44; Ru(s) -1.42 -0.76 0.12; Ru(s) 1.32 -0.82 0.03; Ru(s) 0.00 1.66 0.05; Ru(s) 2.69 1.61 0.07; Ru(s) 4.07 -0.69 0.08; Ru(s) 2.63 -3.15 0.05; Ru(s) 5.40 -3.11 0.06"}}, "run_times": ["a search for a fragment's poses with the learned potential PET-MAD (77 atoms): 273 s on 16 vCPUs (AMD EPYC).", "a search for a step's saddles with the learned potential PET-MAD (78 atoms): 1,223 s on 16 vCPUs (AMD EPYC).", "rev-vdW-DF2 search for a saddle and its ends in our DFT code, with the learned potential PET-MAD choosing the steps (78 atoms): 526 s on 16 vCPUs (AMD EPYC).", "rev-vdW-DF2 relaxation of a slab in our DFT code (64 atoms): 29 s on 16 vCPUs (AMD EPYC).", "rev-vdW-DF2 single point on a slab in our DFT code, with a search for lower electronic states, 3 runs (64 to 78 atoms): 18 to 319 s each on 16 vCPUs (AMD EPYC).", "r²SCAN+rVV10 single point on a slab in our DFT code, with a search for lower electronic states, 2 runs (64 to 78 atoms): 115 to 195 s each on 16 vCPUs (AMD EPYC).", "optB88-vdW single point on a slab in our DFT code, with a search for lower electronic states, 2 runs (64 to 78 atoms): 35 to 50 s each on 16 vCPUs (AMD EPYC).", "RPBE single point on a slab in our DFT code, with a search for lower electronic states, 2 runs (64 to 78 atoms): 31 to 36 s each on 16 vCPUs (AMD EPYC).", "searches for saddles and their ends with a learned potential, and not DFT (78 atoms): 13 s on one shared H100.", "rev-vdW-DF2 force constants of an adsorbate by finite differences in our DFT code, 3 runs (78 atoms): 274 to 483 s each on 16 vCPUs (AMD EPYC)."]}